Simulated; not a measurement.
{"title": "SbH* → Sb* + H*, bridging the two atoms of one dimer (Ge and Ge) on Si(001)-2×1, with its top layer of Ge", "sort": "decomposition of an adsorbed fragment", "process": "epitaxy on Si from the vapour, or its doping, pretreatment or contamination", "equation": "SbH* → Sb* + H*", "surface": "Si(001)-2×1, with its top layer of Ge: rows of dimers, eight to a cell. It is clean but for the reacting site. The site is the two atoms of one dimer (Ge and Ge), which the group bridges. In the equation, * marks a group on the surface.", "series": [{"series": "decomposition of an adsorbed fragment, as the reaction changes (crystal: Si; face: (001)-2×1; cover of the other sites: none; top layers: with its top layer of Ge; bridging the two atoms of one dimer (Ge and Ge))", "what_changes": "the reaction", "here": "SbH* → Sb* + H*"}, {"series": "decomposition of an adsorbed fragment, as the top layers change (reaction: SbH* → Sb* + H*; crystal: Si; face: (001)-2×1; cover of the other sites: none; site: the two atoms of one dimer, bridged)", "what_changes": "the top layers", "here": "with its top layer of Ge, bridging the two atoms of one dimer (Ge and Ge)"}, {"series": "decomposition of an adsorbed fragment, as the site changes (reaction: SbH* → Sb* + H*; crystal: Si; face: (001)-2×1; cover of the other sites: none; top layers: with its top layer of Ge)", "what_changes": "the site", "here": "bridging the two atoms of one dimer (Ge and Ge)"}], "method": {"slab": "The slab has 7 atomic layers, and was built at the bulk's r²SCAN+rVV10 lattice constants. Its lowest two layers are held, as is the underside's ending of H. The top's reconstruction and cover were chosen, and weren't tested against others. For this record DFT relaxed all but the 64 held atoms of the slab's 146 (Ge₁₆Si₉₆SbH₃₃), in a periodic cell of 15.37 by 15.37 Å at 90° (2.36 nm²) that is 25 Å high. Any DFT that went into making the slab beforehand, as for its lattice constants, was done in our DFT code, another plane-wave PAW code.", "dft": "Plane-wave PAW DFT in VASP 6.6.1, with a cutoff of 500 eV, the single k-point (0.25, 0.25), Gaussian smearing of 0.02 eV and a dipole correction. The PAW datasets are VASP's Ge_d, H_GW, Sb_GW and Si, whose projectors are applied in real space on slabs. Structures were converged on r²SCAN+rVV10's own forces, to 0.03 eV/Å unless a doubt says otherwise, by our optimiser, in which a learned potential only chooses the next point. Each energy is then a single point from a fresh start, with its total moment held at a whole number. Where a closed shell on a slab had orbitals that polarise easily, or a narrow gap, a start with opposed moments was tried too, and a triplet if that won, if the gap was narrow or, in r²SCAN+rVV10, if one atom had filled and empty levels close together. A molecule with a small gap was tried at other total moments. Other methods began from r²SCAN+rVV10's moments, and on a slab kept an open shell's total. The lowest state is given, and that search can miss a lower one. The values in HSE06-D3(BJ), rev-vdW-DF2 and RPBE are such single points on r²SCAN+rVV10's structures, and not those methods' own minima or saddles. RPBE has no dispersion term, so can put a state that dispersion binds, as it does a large adsorbed molecule, far too high. The values on a finer k-mesh are single points on the same structures. Short launches in RPBE start each run, seed its spins, and print the charges of r²SCAN+rVV10's orbitals, which they then hold still. Their energies and forces, of which VASP can warn, aren't used.", "search": "Paths were searched with the potential PET-MAD (PET-MAD-S 1.6, learned from r²SCAN without spin), with D3(BJ) added. From 4 choices of reacting atoms it relaxed 99 poses with the bonds half made, tried to climb from 5 of them to saddles, and drove the bonds from 10 other starts, and found 14 paths, repeats included. 2 of the lowest paths were then tried in DFT. The record gives one that runs downhill from the gas if there is one, and otherwise the lowest, preferring those without side reactions. Each saddle has a negative curvature in DFT, and was followed down on both sides. A lower path, or another reaction altogether, may exist.", "zero_point_terms": "They are harmonic, from the vibrations of 8 atoms at and around the reacting bonds, with all the others held. Each is for r²SCAN+rVV10's own states, and needn't suit a method whose value is between others. DFT's are from central differences of 0.03 Å, which soften the turning of an X–H, so that a free H₂'s or HF's reads up to about 200i cm⁻¹. "}, "known_errors": ["This sort of step missed our check against measurements. Against a barrier that we estimated from the measured lifetime of SiH₃ on Si(001) and an assumed prefactor, with zero-point terms added and the lowest of our mechanisms, r²SCAN+rVV10 was 0.34 eV too low (36% of its size). On the same structures the error was 0.34 eV (37%) in HSE06-D3(BJ), 0.53 eV (56%) in rev-vdW-DF2, 0.40 eV (43%) in RPBE. These checks, and any counts of repeated searches, are from calculations in our DFT code, another code. On our DFT code's structures for 81 cases, VASP's barriers and energies differed from that code's by a mean 0.016 eV in r²SCAN+rVV10 (1.4% of their mean size), by 0.009 eV or less in HSE06-D3(BJ) and RPBE (under 1%), and by 0.031 eV in rev-vdW-DF2 (3%). In the 38 quickest of 64 cases that were repeated whole, r²SCAN+rVV10's values differed by a median 0.013 eV (1%). But three of those searches ended with another path or site, and had values up to fourfold, or 1.5 eV, apart.", "In 94 random steps of this kind, a second search with two to four times the tries found a path more than 0.1 eV lower, or one with no barrier, in 6, where barriers averaged 1.0 eV. Six slower ones hadn't ended, and neither search can find a mechanism that wasn't among its routes.", "In our DFT code, a finer k-mesh moved barriers and reaction energies by under 0.01 eV on average (under 1%), and by 0.17 eV at most.", "Energies are electronic ones, extrapolated to no smearing, with no zero-point, thermal or entropy terms and no spin–orbit coupling. They hold for this slab and coverage, and the slab's size wasn't varied for this case."], "doubts": ["Some of these results are doubtful; see the notes after them."], "reacting_bonds": {"site_and_mechanism": "the group's H moves to a surface Ge atom that is two bonds from its site", "bonds_to_form": ["H146–Ge8"], "bonds_to_break": ["Sb145–H146"]}, "outcome": "One saddle was found on the path.", "values": [{"quantity": "barrier", "definition": "The energy of the saddle less that of the surface before the step.", "eV": {"r²SCAN+rVV10": 0.73, "HSE06-D3(BJ)": 0.85, "rev-vdW-DF2": 0.71, "RPBE": 0.75, "r²SCAN+rVV10 on a finer k-mesh": 0.72}, "agreement": "The slab's 3 methods with dispersion span 0.14 eV, or 19% of r²SCAN+rVV10's value.", "zero_point_term_to_add_eV": {"r²SCAN+rVV10": -0.04}}, {"quantity": "reverse barrier", "definition": "The energy of the saddle less that of the path's end.", "eV": {"r²SCAN+rVV10": 0.78, "HSE06-D3(BJ)": 0.84, "rev-vdW-DF2": 0.49, "RPBE": 0.55, "r²SCAN+rVV10 on a finer k-mesh": 0.78}, "agreement": "The slab's 3 methods with dispersion span 0.35 eV, or 45% of r²SCAN+rVV10's value.", "zero_point_term_to_add_eV": {"r²SCAN+rVV10": -0.07}}, {"quantity": "reaction energy", "definition": "The energy of the path's end less that of the surface before the step. It's negative where the step releases energy. The product is the minimum in which this path ends, and may not be the lowest.", "eV": {"r²SCAN+rVV10": -0.05, "HSE06-D3(BJ)": 0.01, "rev-vdW-DF2": 0.22, "RPBE": 0.2, "r²SCAN+rVV10 on a finer k-mesh": -0.06}, "agreement": "The slab's 3 methods with dispersion disagree on the sign, and span 0.27 eV. RPBE, without dispersion, has the opposite sign to r²SCAN+rVV10.", "zero_point_term_to_add_eV": {"r²SCAN+rVV10": 0.03}}], "rate_constants": {"about": "log₁₀ of rates in s⁻¹ over one saddle at one site, by harmonic transition-state theory. Each takes its method's energies, and r²SCAN+rVV10's quantum vibrations of the atoms that the zero-point terms cover, with those under 50 cm⁻¹ raised to that. The spread is that of the methods with dispersion. It isn't the whole error, since tunnelling, other paths, anharmonic motion and the other atoms' entropy are left out. None is given where a barrier is too low for the theory, or from a molecule that the method binds by under 3kT. They haven't been checked against measurements, and aren't rates of growth or etching.", "tables": [{"of": "From the surface before the step over the saddle.", "rates": [{"celsius": 400, "log10_per_second": {"r²SCAN+rVV10": 7.7, "HSE06-D3(BJ)": 6.8, "rev-vdW-DF2": 7.8, "RPBE": 7.5}, "spread_in_decades": 1.0}, {"celsius": 600, "log10_per_second": {"r²SCAN+rVV10": 8.9, "HSE06-D3(BJ)": 8.2, "rev-vdW-DF2": 9.0, "RPBE": 8.7}, "spread_in_decades": 0.8}, {"celsius": 800, "log10_per_second": {"r²SCAN+rVV10": 9.6, "HSE06-D3(BJ)": 9.1, "rev-vdW-DF2": 9.7, "RPBE": 9.5}, "spread_in_decades": 0.6}, {"celsius": 1000, "log10_per_second": {"r²SCAN+rVV10": 10.2, "HSE06-D3(BJ)": 9.7, "rev-vdW-DF2": 10.2, "RPBE": 10.1}, "spread_in_decades": 0.5}]}, {"of": "Backwards from the path's end over the saddle.", "rates": [{"celsius": 400, "log10_per_second": {"r²SCAN+rVV10": 7.7, "HSE06-D3(BJ)": 7.2, "rev-vdW-DF2": 9.9, "RPBE": 9.4}, "spread_in_decades": 2.7}, {"celsius": 600, "log10_per_second": {"r²SCAN+rVV10": 9.0, "HSE06-D3(BJ)": 8.6, "rev-vdW-DF2": 10.7, "RPBE": 10.3}, "spread_in_decades": 2.1}, {"celsius": 800, "log10_per_second": {"r²SCAN+rVV10": 9.8, "HSE06-D3(BJ)": 9.5, "rev-vdW-DF2": 11.1, "RPBE": 10.8}, "spread_in_decades": 1.6}, {"celsius": 1000, "log10_per_second": {"r²SCAN+rVV10": 10.3, "HSE06-D3(BJ)": 10.1, "rev-vdW-DF2": 11.5, "RPBE": 11.2}, "spread_in_decades": 1.4}]}]}, "notes": ["A separate search over sites and conformers found no product of this equation alone that lies more than 0.05 eV below this path's.", "HSE06-D3(BJ)'s exact exchange is on VASP's coarser grid (PRECFOCK = Fast). "], "states": {"about": "All of these are r²SCAN+rVV10's, unless a key names another method. An atom's number is its place in the cell, and a bonded neighbour is any atom within about 1.3 times the sum of the covalent radii, which at a saddle can be a mere contact. Energies count from the surface before the step, with any arriving gas far away. An imaginary wavenumber is from DFT's curvature along a direction that the optimiser's model gave, so its size is roughly a lower limit. Stiff vibrations are the harmonic ones above 1300 cm⁻¹, of the atoms around the reacting bonds alone. An atom's moment is that within its Voronoi cell. A slab's gap and edges are those of the whole thin slab at its k-points, surface states and underside included, so they aren't the material's own. Those points omit Γ, so they can overstate even the slab's gap, and serve only to compare states. The dipole is the whole cell's, and is positive where its positive end is on top. Bader's charges are left out where their basins were doubtful, and on a slab with covalent bonds between like atoms, where their signs can mislead. Hirshfeld's are on another scale, and are usually several times smaller. ", "in_order": [{"state": "the surface before the step", "is": "a minimum", "energy_eV": 0.0, "lengths_Å": {"H146–Ge8": 5.94, "Sb145–H146": 1.73}, "stiff_vibrations_per_cm": [1895], "bonded_neighbours_Å": {"Ge8": "Si24 2.45, Si20 2.46, Ge7 2.51", "Sb145": "H146 1.73, Ge11 2.65, Ge12 2.67", "H146": "Sb145 1.73"}, "hirshfeld_charges_e": {"Ge8": -0.06, "Sb145": 0.14, "H146": -0.07}, "gap_eV": {"r²SCAN+rVV10": 0.7, "HSE06-D3(BJ)": 1.04}, "band_edges_from_the_vacuum_eV": {"r²SCAN+rVV10": {"highest_filled": -5.08, "lowest_empty": -4.38}, "HSE06-D3(BJ)": {"highest_filled": -5.18, "lowest_empty": -4.13}}, "dipole_e_Å": 0.06}, {"state": "the path's start", "is": "a minimum", "energy_eV": 0.0, "lengths_Å": {"H146–Ge8": 3.18, "Sb145–H146": 1.73}}, {"state": "the saddle", "is": "a saddle", "energy_eV": 0.73, "lengths_Å": {"H146–Ge8": 1.64, "Sb145–H146": 2.53}, "angles_deg": {"Sb145–H146–Ge8": 136}, "imaginary_wavenumber_per_cm": 434, "stiff_vibrations_per_cm": [1426], "bonded_neighbours_Å": {"Ge8": "H146 1.64, Si24 2.39, Si20 2.45, Ge7 2.47", "Sb145": "Ge12 2.58, Ge11 2.63", "H146": "Ge8 1.64"}, "hirshfeld_charges_e": {"Ge8": 0.02, "Sb145": 0.04, "H146": -0.07}, "gap_eV": {"r²SCAN+rVV10": 0.34, "HSE06-D3(BJ)": 0.58}, "dipole_e_Å": -0.05}, {"state": "the path's end", "is": "a minimum", "energy_eV": -0.05, "lengths_Å": {"H146–Ge8": 1.54, "Sb145–H146": 4.3}, "stiff_vibrations_per_cm": [2068], "bonded_neighbours_Å": {"Ge8": "H146 1.54, Si24 2.38, Si20 2.38, Ge7 2.50", "Sb145": "Ge11 2.63, Ge12 2.63", "H146": "Ge8 1.54"}, "hirshfeld_charges_e": {"Ge8": 0.05, "Sb145": 0.11, "H146": -0.06}, "moments_muB": {"cell": 2.0, "Sb145": 0.88, "Ge7": 0.58}, "gap_eV": {"r²SCAN+rVV10": 0.63, "HSE06-D3(BJ)": 0.98}, "dipole_e_Å": 0.07}]}, "structures": {"about": "Positions in Å of the reacting groups and the atoms that hold them, with the vacuum along +z. The slab is periodic in its plane, so two bonded atoms may be printed a cell apart. The minima and saddles are r²SCAN+rVV10's.", "the path's start": "Ge7 8.70 3.76 14.66; Ge8 11.08 3.84 15.44; Ge11 8.40 7.68 14.95; Ge12 10.93 7.70 14.87; Si20 11.47 2.06 13.79; Si24 11.44 5.63 13.80; Sb145 9.72 7.79 17.24; H146 9.73 6.06 17.27", "the saddle": "Ge7 8.50 3.78 14.59; Ge8 10.89 3.98 15.18; Ge11 8.35 7.60 15.11; Ge12 10.95 7.70 14.91; Si20 11.50 2.01 13.86; Si24 11.44 5.74 13.67; Sb145 9.90 7.15 17.20; H146 10.74 4.85 16.57", "the path's end": "Ge7 8.34 3.80 15.02; Ge8 10.83 3.83 15.05; Ge11 8.37 7.68 14.94; Ge12 10.90 7.72 14.92; Si20 11.46 1.94 13.73; Si24 11.45 5.73 13.75; Sb145 9.66 7.64 17.23; H146 11.43 3.80 16.46"}, "notes_on_the_results": {"doubts": ["A lower electronic state turned up at the path's end, and was relaxed there. The path itself was followed in a higher one.", "The total spin changes between the saddle and the path's end. The crossing between the spin states wasn't calculated, and may lie higher or slow the step."]}, "run_times": ["relaxations with the learned potential PET-MAD and D3(BJ) (146 atoms): 62 s on 8 vCPUs (AMD EPYC).", "r²SCAN+rVV10 relaxation in VASP, with the learned potential PET-MAD choosing the steps, 5 runs (146 atoms): 1,064 to 4,005 s each on 32 vCPUs (AMD EPYC, Intel Xeon).", "r²SCAN+rVV10 single point in VASP, after a rough start in RPBE, 11 runs (146 atoms): 2,712 to 21,969 s each on 32 vCPUs (AMD EPYC, Intel Xeon).", "search for the step's paths with the learned potential PET-MAD and D3(BJ) (146 atoms): 1,133 s on 16 vCPUs (AMD EPYC).", "r²SCAN+rVV10 search for saddles and their ends in VASP, with the learned potential PET-MAD choosing the steps (146 atoms): 11,309 s on 32 vCPUs (AMD EPYC).", "rev-vdW-DF2 single point in VASP, after a rough start in RPBE, 2 runs (146 atoms): 1,812 to 3,115 s each on 16 vCPUs (AMD EPYC).", "RPBE single point in VASP, after a rough start in RPBE, 2 runs (146 atoms): 1,118 to 1,992 s each on 16 vCPUs (AMD EPYC, Intel Xeon).", "HSE06-D3(BJ) single point in VASP, after a rough start in RPBE, 3 runs (146 atoms): 5,980 to 11,108 s each on 32 vCPUs (AMD EPYC, Intel Xeon).", "a run of VASP that needed more memory, 3 runs (146 atoms): 3,650 to 11,239 s each on 32 vCPUs (AMD EPYC, Intel Xeon).", "rev-vdW-DF2 single point in VASP, after a rough start in RPBE (146 atoms): 663 s on 32 vCPUs (Intel Xeon).", "RPBE single point in VASP, after a rough start in RPBE (146 atoms): 551 s on 32 vCPUs (Intel Xeon).", "r²SCAN+rVV10 force constants by finite differences in VASP, 3 runs (146 atoms): 11,198 to 18,300 s each on 32 vCPUs (AMD EPYC, Intel Xeon).", "search for the lowest product with the learned potential PET-MAD and D3(BJ) (146 atoms): 419 s on 16 vCPUs (AMD EPYC)."]}